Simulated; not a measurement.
{"formula": "LaSb3", "space_group": "C2/m", "property": "plasma frequency and Fermi velocity", "method": {"name": "r²SCAN+rVV10", "program": "The DFT code and BoltzTraP2 26.3.1", "known_error": "In our tests on 28 metals, its plasma frequencies missed the measured ones by 13% in the median and were mostly too high, most of all in the magnets Fe and FeSn, at 1.7 and 2.6 times the measured."}, "notes": ["BoltzTraP2 interpolated the bands from 1845 irreducible k-points. The sums over the Fermi surface are at 300 K, without spin–orbit coupling. The plasma frequency is Drude's, unscreened. All electrons are taken to have one mean free path λ, which isn't calculated. Correlations that make electrons heavier are left out."], "values": {"plasma_frequency_eV": 4.06, "rms_fermi_velocity_1e5_m_per_s": 7.49, "resistivity_times_mean_free_path_1e-16_ohm_m2": 23.4, "lowest_plasma_frequency_eV": 1.74, "highest_plasma_frequency_eV": 4.96, "resistivity_times_mean_free_path_along_best_axis_1e-16_ohm_m2": 16.1, "resistivity_times_mean_free_path_along_worst_axis_1e-16_ohm_m2": 103}, "structure": {"cell": {"a": 9.962, "b": 8.477, "c": 6.032, "beta": 109.85}, "sites": [["La", "4i", 0.1743, 0, 0.3129], ["Sb", "4i", 0.486, 0, 0.7545], ["Sb", "8j", 0.1317, 0.1974, 0.777]], "relaxed_in": "r²SCAN+rVV10", "starting_structure": "a calculated one from the Alexandria database"}, "ground_state": {"method": "r²SCAN+rVV10", "program": "dft", "energy_above_hull_meV_per_atom": 61, "magnetic_order": "none"}, "notes_on_the_results": {"notes": ["The plasma frequency is 4.96 eV at 27° from the normal to the ab plane, 4.67 along b and 1.74 along [10−1], with a root mean square of 4.06. On their own k-mesh, these sums have 0.34 states per eV and atom at the Fermi level.", "The resistivity times λ is 16.1 × 10⁻¹⁶ Ω m² at 27° from the normal to the ab plane, 17.7 along b and 103 along [10−1], with a harmonic mean of 23.4."]}, "run_times": {"this_property": ["r²SCAN+rVV10 single point with band energies, 7 runs (8 atoms, 180 k-points): from 11 s (bands at 320 k-points) to 50 s (bands at 1,845 k-points) on 16 vCPUs, summing to 2.5 min.", "BoltzTraP2, band interpolation and Boltzmann transport, 4 runs (8 atoms): from 5 s (4 bands, 97 irreducible k-points) to 15 s (5 bands, 1,845 irreducible k-points) on 4 vCPUs (Intel Xeon), summing to 36 s.", "Together these used 42 vCPU-minutes."]}}